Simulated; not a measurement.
{"formula": "RhPSe", "space_group": "Pmn2_1", "property": "refractive index and optical absorption", "method": {"name": "r²SCAN by independent particles, moved to HSE06's gap, without excitons, local fields, phonons or spin–orbit coupling", "program": "dft", "known_error": "In our tests on 54 crystals with direct gaps over 1.2 eV, it missed the refractive index measured below the gap by 3% on average, while Abbe numbers were about a quarter too high, and absorption near the edge was often only half the measured."}, "notes": ["The onsets share the error of HSE06's gap. In our tests on 13 compounds of Ru, Rh or Os without moments, to which it gave under 2.3 eV, HSE06's gap was always wider than the measured one, by 0.35 eV on average.", "Coordinates of k are in the reciprocal axes of the conventional cell."], "caution": "Some of these results are doubtful; see the notes after them.", "values": {"refractive_index_at_long_wavelengths": 3.99, "electronic_permittivity": 15.9, "refractive_index_at_589_nm": 5.43, "refractive_index_at_589_nm_by_polarisation": {"along a": 5.47, "along b": 5.71, "along c": 5.17}, "birefringence_at_long_wavelengths": 0.243, "birefringence_at_589_nm": 0.538, "abbe_number": null, "onset_of_direct_absorption_at_1_per_μm_eV": 1.62, "onset_above_band_gap_eV": 1.06, "onset_of_direct_absorption_at_10_per_μm_eV": 2.01, "direct_absorption_at_589_nm_per_μm": 24, "efficiency_of_an_ideal_solar_cell_0.5_μm_thick_by_direct_absorption_percent": 6.2}, "structure": {"cell": {"a": 3.648, "b": 4.793, "c": 5.825}, "sites": [["Rh", "2a", 0, 0.225, 0], ["P", "2a", 0, 0.0468, 0.3744], ["Se", "2a", 0, 0.4387, 0.6117]], "relaxed_in": "r²SCAN", "starting_structure": "a calculated one from the Alexandria database"}, "ground_state": {"method": "r²SCAN", "program": "dft", "energy_above_hull_meV_per_atom": 45, "magnetic_order": "none"}, "notes_on_the_results": {"notes": ["Every transition is moved up by 0.48 eV, which makes the least direct gap 1.57 eV, as in HSE06. The band gap in HSE06 is 0.56 eV, and without phonons nothing is absorbed between the two.", "The transition across r²SCAN's least direct gap, at a point near k = (0.11, 0.5, 0), is weak: its Kane energy 2|p|²/m is 0.83 eV, as a mean over polarisations (0.23 along a, 0.00 along b and 2.2 along c). The first transition at that point whose mean Kane energy is 1 eV or more lies 0.36 eV higher.", "Some polarisation reaches 1 per μm at 1.58 eV, and at 1.91 eV all of them do, a spread of 0.33 eV. By axis, it is first reached at 1.91 eV along a, 1.63 eV along b and 1.58 eV along c.", "Up to 9 eV, the mean ε₂, smoothed by 0.1 eV, has peaks of 19 at 2.6 eV and 22 at 3.5 eV.", "Light of 589 nm lies above the direct gap, so the index there is the real part of a complex one, which we haven't tested and which can change fast with the wavelength. The mean index doesn't rise from 656 nm to 486, where it is 5.11 and 4.81, so it has no Abbe number.", "Sunlight (AM1.5G) offers 64.4 mA/cm² above the band gap of 0.56 eV, of which a film 500 nm thick on a mirror, with no reflection at its front, absorbs 24.9 by direct transitions. With only the radiative loss of a perfect absorber with that gap, a film's efficiency would be 6.2%. With so indirect a gap a real film also absorbs with a phonon's help, as silicon does, and could be far more efficient.", "Spin–orbit coupling, which is left out, narrows the band gap by 0.05 eV, and may move the onsets by as much.", "The remaining notes are on the crystal's structure and ground state.", "The crystal lies 45 meV per atom above another structure of this formula, one from Alexandria in space group Pca2_1.", "Another structure of this formula, one from the Materials Project in space group P2_13, lies 25 meV per atom below the crystal.", "In r²SCAN, a gap as narrow as this crystal's is often half the real one, or less."]}, "run_times": {"this_property": ["HSE06 single point with band energies (6 atoms, 180 k-points, bands at 5 k-points): 28 s on 16 vCPUs (AMD EPYC).", "HSE06 single point (6 atoms, 180 k-points): 16 s on 16 vCPUs (AMD EPYC).", "r²SCAN single point with independent-particle optics (6 atoms, 300 k-points, 150-point k-mesh for the optics, 70 bands, k·p interpolation between the k-points): 36 s on 4 vCPUs (AMD EPYC).", "r²SCAN single point with independent-particle optics (6 atoms, 300 k-points, 1 k-point for the optics, 19 empty bands): 20 s on 4 vCPUs (AMD EPYC).", "Together these used 15 vCPU-minutes."]}}